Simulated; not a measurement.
{"what": "The passage of one Ta atom through monolayer 1H-MoSe₂ with two Se vacancies, one in each face and as close as they can be.", "series": ["Metals through monolayer 1H-MoSe₂ with two Se vacancies, one in each face and as close as they can be (the metal changes)", "Ta through openings in monolayer 1H-MoSe₂ (the opening changes)", "Ta through sheets with two chalcogen vacancies, one in each face and as close as they can be (the sheet changes)"], "method": "Plane-wave PAW DFT in our DFT code, with a smooth cutoff about 450 eV, Gaussian smearing of 0.01 eV, a dipole correction and a search for lower electronic states at each minimum and top. Structures, and every value that names no other method, are from r²SCAN+rVV10 on Γ alone, at its own lattice constant. The values of HSE06+rVV10, rev-vdW-DF2, RPBE are single points at those structures, and not their own minima or saddles. HSE06's rVV10 has our DFT code's own fitted damping. RPBE has no dispersion. Each value under energies includes the change that r²SCAN+rVV10 gave on a Γ-centred 3×3 k-mesh. The periodic cell is neutral, with one guest, and the sheet free-standing, with no substrate, metal film or field. Energies are static, with no zero-point or thermal terms, and with collinear spin and no spin–orbit coupling.", "search": "The learned potential PET-MAD-S 1.6 proposed the structures: it dropped the atom on up to ten spots of each face (or of one, where they're alike) and put it at 16 random places in the sheet, all within 2.5 Å of the defect's middle, and relaxed 13 ways through, of which 3 had their minima relaxed in DFT. The minima and tops given here were then relaxed in r²SCAN+rVV10, with every atom free and the cell fixed, the tops by a climbing elastic band. The atom was also dropped into the widest channel in r²SCAN+rVV10 itself. The path is the lowest over all those hops, which may be joined through copies by symmetry. Hops that looked far lower than the highest weren't climbed. No path was tried on which the atom stays behind in place of one of the sheet's, so a lower route may exist.", "lab_check": "The barriers are unchecked, as we found no measured one for a metal's passage through a known opening. Against related measurements, mostly on supported sheets or bulk crystals, r²SCAN+rVV10 missed two of our marks. Taking a top under the free atom's energy plus 0.3 eV as passable, it gave 4 of 5 reported outcomes (3 of them inferred with DFT's help), but not the only one that was blocked, Au at bilayer silica. For K on graphene it gave a binding 46% (0.46 eV) stronger, and a height just over 7% lower, than those on graphite, against marks of 25% and 7%. It met our marks on 6 bond lengths in graphene's holes (1.2% off on average; 4 are EXAFS fits of N-doped carbon powders) and on adatoms' sites and magnetism (5 of 6 right, but not Co's site).", "known_errors": "The search can miss a lower path or minimum. A second one, with other random starts and twice the effort, moved 5 of 58 random cases' barriers by over 0.1 eV: one down by 0.4 eV (53%), and four up by 8 to 14%. Another learned potential led DFT to a barrier over 0.1 eV lower in 2 of 27 (by 4 to 5%), and to such a deeper minimum in 1 of 28 (by 7% of its binding). Cells about twice as large moved 10 barriers by 0.05 eV on average (1.5% of their mean, but 45% of the smallest), and their binding energies by up to 7%, though the cases that depend most on the k-mesh weren't among them. In 4 cases VASP, on the same structures, differed by up to 0.02 eV in the barrier (at most 8%) and up to 0.13 eV in the binding energy (29% of that one).", "definitions": "A minimum counts if the guest has pulled none of the sheet's atoms from its place and lies within 3.3 Å of the defect's axis, or else only where no other was found. A landing is the lowest such one that an atom dropped from that side relaxed into, which can lie within the sheet, or at which the proposed paths stopped at over 2.2 Å from the middle on that side, if the way from there has the same top. A barrier is the path's top over that landing, so it leaves out the energy to get away again afterwards. The binding energy is the free atom's and the empty sheet's, less that of the deepest minimum that counts, which needn't lie on the path. A height is over the sheet's middle plane, as that lies about the atom. The solid metal is bcc Ta.", "empty_sheet": {"cell": "Mo27Se52", "unstrained_lattice_constant_A": 3.304, "faces_are_alike": true, "widest_straight_channel_radius_to_the_nuclei_A": 1.78, "cell_moment_muB": {"r²SCAN+rVV10": 0.0, "HSE06+rVV10": 0.0, "rev-vdW-DF2": 0.0, "RPBE": 0.0}, "highest_filled_and_lowest_empty_level_from_the_upper_vacuum_eV": {"r²SCAN+rVV10": [-5.6, -4.43], "HSE06+rVV10": [-5.84, -4.25]}, "about": "This is the lowest form that was found from starts near the plain cut. One whose atoms have hopped to other sites could be lower.", "largest_move_as_the_opening_relaxed_A": 0.28}, "free_atom_moment_muB": {"r²SCAN+rVV10": 3.0, "HSE06+rVV10": 3.0, "rev-vdW-DF2": 3.0, "RPBE": 3.0}, "outcome": "In r²SCAN+rVV10 the opening holds the atom 4.1 eV more tightly than the perfect sheet does, so getting away costs more than passing.", "energies": {"barrier_from_above_eV": {"r²SCAN+rVV10": 1.99, "HSE06+rVV10": 1.77, "rev-vdW-DF2": 2.04, "RPBE": 2.1}, "binding_energy_eV": {"r²SCAN+rVV10": 6.61, "HSE06+rVV10": 6.96, "rev-vdW-DF2": 6.54, "RPBE": 5.59}, "top_over_the_free_atom_eV": {"r²SCAN+rVV10": -4.62, "HSE06+rVV10": -5.19, "rev-vdW-DF2": -4.51, "RPBE": -3.49}, "deepest_minimum_over_the_solid_metal_eV": {"r²SCAN+rVV10": 1.7}, "top_over_the_solid_metal_eV": {"r²SCAN+rVV10": 3.69}, "deepest_minimum_over_an_adatom_on_the_perfect_sheet_eV": {"r²SCAN+rVV10": -4.09, "HSE06+rVV10": -4.57, "rev-vdW-DF2": -4.21, "RPBE": -3.89}, "top_over_an_adatom_on_the_perfect_sheet_eV": {"r²SCAN+rVV10": -2.11, "HSE06+rVV10": -2.8, "rev-vdW-DF2": -2.17, "RPBE": -1.79}}, "agreement": {"barrier_from_above": "The 4 functionals span 0.33 eV (17% of r²SCAN+rVV10's value), and agree on the sign.", "binding_energy": "The 4 functionals span 1.37 eV (21% of r²SCAN+rVV10's value), and agree on the sign.", "top_over_the_free_atom": "The 4 functionals span 1.70 eV (37% of r²SCAN+rVV10's value), and agree on the sign."}, "rates": {"about": "log₁₀ of the passages a second of an atom at the upper landing, by Arrhenius's law with an assumed, and not calculated, attempt frequency of 10¹³ per second. It leaves out getting away on the far side, and the atom's leaving by easier ways.", "at_100_C": {"r²SCAN+rVV10": -13.9, "HSE06+rVV10": -10.9, "rev-vdW-DF2": -14.6, "RPBE": -15.4, "spread_in_decades": 4.5}, "at_400_C": {"r²SCAN+rVV10": -1.9, "HSE06+rVV10": -0.3, "rev-vdW-DF2": -2.3, "RPBE": -2.7, "spread_in_decades": 2.5}}, "landing_from_above": {"height_A": 1.67, "nearest_neighbours_A": {"Mo": [2.5, 2.5, 2.59], "Se": [2.92, 2.92]}, "guest_hirshfeld_moment_muB": 0.01, "guest_bader_charge_e": 0.77, "sheet_bonds_opened": ["Mo–Mo from 2.82 to 3.44 Å"], "largest_move_of_a_sheet_atom_A": 0.32, "cell_moment_muB": {"r²SCAN+rVV10": 1.0, "HSE06+rVV10": 1.0, "rev-vdW-DF2": 1.0, "RPBE": 1.0}, "highest_filled_and_lowest_empty_level_from_the_upper_vacuum_eV": {"r²SCAN+rVV10": [-4.8, -4.18], "HSE06+rVV10": [-5.19, -3.99]}}, "top_of_the_path": {"height_A": -0.01, "nearest_neighbours_A": {"Se": [2.43, 2.44, 2.69, 2.7], "Mo": [2.52, 2.79, 2.83, 3.19, 3.35]}, "guest_hirshfeld_moment_muB": 0.18, "guest_bader_charge_e": 1.28, "sheet_bonds_opened": ["Mo–Se from 2.53 to 4.44 Å", "Mo–Se from 2.53 to 4.47 Å"], "sheet_bonds_made": ["Mo–Se from 3.92 to 2.55 Å", "Mo–Se from 3.92 to 2.57 Å"], "largest_move_of_a_sheet_atom_A": 1.6, "cell_moment_muB": {"r²SCAN+rVV10": 1.0, "HSE06+rVV10": 1.0, "rev-vdW-DF2": 1.0, "RPBE": 1.0}, "highest_filled_and_lowest_empty_level_from_the_upper_vacuum_eV": {"r²SCAN+rVV10": [-4.84, -4.65], "HSE06+rVV10": [-5.12, -4.45]}, "energy_of_bending_the_sheet_alone_eV": 5.78}, "path": {"about": "From above to below, in r²SCAN+rVV10, without the finer mesh. Energies count from the landing from above, and the images' include the smearing's entropy.", "steps": [{"minimum_eV": 0.0, "height_A": 1.67, "nearest_neighbours_A": {"Mo": [2.5, 2.5, 2.59], "Se": [2.92, 2.92]}}, {"hop": "climbed", "top_eV": 1.28, "images_height_A": [1.67, 1.79, 1.8, 1.59, 1.04], "images_eV": [0.0, 0.51, 0.83, 1.28, 0.93], "images_cell_moment_muB": [1.0, 1.0, 1.0, 1.0, 1.0]}, {"minimum_eV": 0.93, "height_A": 1.04, "nearest_neighbours_A": {"Mo": [2.5, 2.6, 2.87, 3.29], "Se": [2.55, 2.63, 2.67, 2.68]}}, {"hop": "climbed", "top_eV": 1.96, "images_height_A": [1.04, 0.8, 0.28, 0.0, -0.01, -0.0], "images_eV": [0.93, 1.68, 1.7, 1.84, 1.96, 1.55], "images_cell_moment_muB": [1.0, 1.0, 1.0, 1.0, 1.0, 1.0]}, {"minimum_eV": 1.55, "height_A": -0.0, "nearest_neighbours_A": {"Mo": [2.38, 2.92, 2.94, 3.04, 3.22], "Se": [2.45, 2.45, 2.64, 2.64]}}, {"hop": "a copy of another by symmetry", "top_eV": 1.96, "images_height_A": [0.0, 0.01, -0.0, -0.28, -0.8, -1.04], "images_eV": [1.55, 1.96, 1.84, 1.7, 1.68, 0.93], "images_cell_moment_muB": [1.0, 1.0, 1.0, 1.0, 1.0, 1.0]}, {"minimum_eV": 0.93, "height_A": -1.04, "nearest_neighbours_A": {"Mo": [2.5, 2.6, 2.87, 3.29], "Se": [2.55, 2.63, 2.67, 2.68]}}, {"hop": "a copy of another by symmetry", "top_eV": 1.28, "images_height_A": [-1.04, -1.59, -1.8, -1.79, -1.67], "images_eV": [0.93, 1.28, 0.83, 0.51, 0.0], "images_cell_moment_muB": [1.0, 1.0, 1.0, 1.0, 1.0]}, {"minimum_eV": 0.0, "height_A": -1.67, "nearest_neighbours_A": {"Mo": [2.5, 2.5, 2.59], "Se": [2.92, 2.92]}}], "crosses_this_far_from_the_axis_A": 2.3, "higher_paths_tops_eV": [2.31, 2.97]}, "structures": {"about": "Cartesian positions in Å, from r²SCAN+rVV10, of the guest and of 24 of the sheet's atoms about its way.", "cell": [[14.866, 8.583, 0.0], [-14.866, 8.583, 0.0], [0.0, 0.0, 17.0]], "empty": ["Mo 3.24 -1.87 0.00", "Mo 1.41 0.81 0.00", "Se 3.15 0.02 1.65", "Se 3.15 0.02 -1.65", "Mo 4.89 0.96 0.00", "Mo -1.41 0.81 0.00", "Se -1.59 2.72 1.65", "Se -1.59 2.72 -1.65", "Mo 0.00 3.74 0.00", "Se 1.59 2.72 1.65", "Se 1.59 2.72 -1.65", "Se 0.00 5.68 1.65", "Se 0.00 5.68 -1.65", "Mo 3.28 3.76 0.00", "Se 4.94 2.85 1.66", "Se 4.94 2.85 -1.66", "Mo -3.24 -1.87 0.00", "Se -1.56 -2.74 1.65", "Se -1.56 -2.74 -1.65", "Mo 0.00 -1.63 0.00", "Se 1.56 -2.74 1.65", "Se 1.56 -2.74 -1.65", "Se -3.15 0.02 1.65", "Se -3.15 0.02 -1.65"], "landing_from_above": ["Ta 0.00 0.32 1.66", "Mo 3.31 -1.88 -0.01", "Mo 1.72 0.89 -0.06", "Se 3.30 0.00 1.66", "Se 3.33 -0.06 -1.76", "Mo 4.96 0.94 -0.03", "Mo -1.72 0.89 -0.06", "Se -1.61 2.75 1.69", "Se -1.62 2.81 -1.69", "Mo 0.00 3.75 0.00", "Se 1.61 2.75 1.69", "Se 1.62 2.81 -1.69", "Se 0.00 5.68 1.66", "Se 0.00 5.70 -1.63", "Mo 3.28 3.77 0.00", "Se 4.96 2.84 1.64", "Se 4.95 2.86 -1.67", "Mo -3.30 -1.88 -0.01", "Se -1.62 -2.74 1.69", "Se -1.61 -2.74 -1.64", "Mo 0.00 -1.72 0.06", "Se 1.62 -2.74 1.69", "Se 1.61 -2.74 -1.64", "Se -3.30 0.00 1.66", "Se -3.33 -0.06 -1.76"], "top_of_the_path": ["Ta 1.77 1.70 0.00", "Mo 3.54 -2.00 0.01", "Mo 1.32 -0.78 0.02", "Se 3.15 0.07 1.66", "Se 3.13 0.06 -1.65", "Mo 4.89 1.05 0.00", "Mo -1.40 0.61 0.02", "Se -1.46 2.66 1.59", "Se -1.48 2.65 -1.58", "Mo 0.10 3.93 -0.01", "Se 1.72 3.22 1.89", "Se 1.72 3.24 -1.90", "Se 0.01 5.83 1.66", "Se 0.00 5.84 -1.67", "Mo 3.38 4.02 0.00", "Se 4.97 2.95 1.65", "Se 4.96 2.95 -1.66", "Mo -3.35 -1.97 -0.02", "Se -1.88 -2.98 1.81", "Se -1.89 -2.98 -1.86", "Mo -0.51 -2.25 -0.03", "Se 1.51 -2.71 1.67", "Se 1.53 -2.72 -1.65", "Se -3.14 -0.06 1.65", "Se -3.14 -0.04 -1.65"]}, "run_times": ["relaxation with r²SCAN+rVV10 in our DFT code (3 atoms): 7 s on 8 vCPUs (AMD EPYC).", "starting structures, relaxed by the learned potential PET-MAD-S 1.6 (79 atoms): 41 s on 4 vCPUs (AMD EPYC).", "r²SCAN+rVV10 relaxations in our DFT code, with searches for lower electronic states, 22 runs (79 to 80 atoms): 153 to 1,745 s each on 16 vCPUs (AMD EPYC).", "a search for resting places and paths, by the learned potential PET-MAD-S 1.6 (80 atoms): 925 s on 8 vCPUs (AMD EPYC).", "r²SCAN+rVV10 climbing elastic band in our DFT code, with a search for lower electronic states at its top, 4 runs (80 atoms): 1,556 to 3,915 s each on 16 vCPUs (AMD EPYC).", "single points in our DFT code, with searches for lower electronic states, by r²SCAN+rVV10, rev-vdW-DF2, RPBE, 4 runs (1 to 80 atoms): 84 to 1,175 s each on 16 vCPUs (AMD EPYC).", "HSE06+rVV10 single point in our DFT code, started from r²SCAN+rVV10's, with searches for lower electronic states, 4 runs (1 to 80 atoms): 16 to 69 s each on one H200.", "single points in our DFT code, with searches for lower electronic states, by r²SCAN+rVV10 (79 atoms): 304 s on 16 vCPUs (AMD EPYC).", "r²SCAN+rVV10 relaxation of the solid metal in our DFT code (1 atoms): 20 s on 8 vCPUs (AMD EPYC)."]}